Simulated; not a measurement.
{"formula": "MnNi", "space_group": "Pm-3m", "property": "relaxed structure and ground state", "method": {"name": "LAK", "program": "VASP 6.6.1", "in_general": "The crystal is relaxed with density functional theory in VASP, a plane-wave PAW code, using LAK, a meta-GGA functional, with spin. DFT starts from a learned potential's guess (PET-MAD or PET-OMat) where that lies near the starting structure, and from the starting structure too where the guess goes far. A few collinear magnetic orders are tried wherever a moment survives, and the relaxation keeps the starting symmetry unless such an order lowers it. All this is at 0 K, for perfectly ordered crystals, without zero-point energy, spin–orbit coupling, a Hubbard U or long-range dispersion forces. VASP gives the energies, forces and stresses, and our own optimiser moves the atoms and the cell, with the stress corrected for the finite cutoff."}, "structure": {"cell": {"a": 2.981}, "sites": [["Mn", "1a", 0, 0, 0], ["Ni", "1b", 0.5, 0.5, 0.5]], "relaxed_in": "LAK", "starting_structure": "a calculated one from the Open Quantum Materials Database", "before_relaxation": {"space_group": "P4/mmm", "cell": {"a": 2.703, "c": 3.289}, "sites": [["Mn", "1a", 0, 0, 0], ["Ni", "1d", 0.5, 0.5, 0.5]]}}, "values": {"volume_Å3_per_atom": 13.25, "density_g_per_cm3": 7.12, "formation_energy_eV_per_atom": -0.369, "band_gap_eV": 0.0, "magnetic_order": "ferromagnetic", "net_spin_moment_μB_per_formula_unit": 4.98, "largest_atomic_spin_moment_μB": 3.9}, "notes_on_the_results": {"notes": ["Relaxed MnNi: space group Pm-3m, 2 atoms in the primitive cell, 13.25 Å³ per atom, 7.12 g/cm³", "The crystal began in space group P4/mmm with 2 atoms in the primitive cell, and ended within 0.03 Å of this higher symmetry.", "Neighbours: Mn has 8 Ni at 2.58 Å and 6 Mn at 2.98 Å. Ni has 8 Mn at 2.58 Å and 6 Ni at 2.98 Å.", "DFT ends in this structure both from the starting structure and from a learned potential's guess.", "Formation energy: −0.369 eV per atom, from antiferromagnetic δ-Mn (space group Im-3m, not its usual form) and ferromagnetic fcc Ni (space group Fm-3m).", "Magnetism: ferromagnetic, with a net moment of 4.98 μB per formula unit (μ₀M = 2.191 T). The moments within atomic spheres, whose radii are about 0.4 of each atom's shortest bond and so grow with it, are Mn 3.90, Ni 1.18 μB.", "This is the lowest state found from 11 collinear starts. On the structure relaxed from parallel spins, rougher runs with fewer k-points give the states these energies in meV per Mn or Ni atom, by the share of Mn–Mn pairs that are opposed: parallel, 0; 1/6 at 2.98 Å, +143; half at 2.98 Å, +235; 1/3 at 2.98 Å, +268; all at 2.98 Å, +279. With each relaxed and with the full k-points, the best other state of this shape lies 248 meV per Mn or Ni atom higher. One opposed order ends in a cell of another shape, which differs from this one by a strain of up to 18%, and lies 185 meV per Mn or Ni atom above this state. That isn't a coupling of the spins, and isn't counted as one. An order that turns over less often, as with two layers up and two down, or unevenly, as with one spin in four, lies closer to parallel spins, at +143 meV per Mn or Ni atom in the rougher runs, but isn't counted as the best other state. At least one more order whose period is longer than the shortest in its direction lies closer too, and isn't counted either. The list leaves out further states, from +279 up.", "Band gap (LAK): none, so it is a metal. The density of states at the Fermi level, averaged over about 0.1 eV, is 0.25 per eV per atom. Its spin polarisation is 18%, in favour of the majority spin. It is on the verge of being a half-metal, and isn't counted as one: the minority spin has a gap of 1.21 eV, with the Fermi level within 0.05 eV of its upper edge."]}, "run_times": {"this_calculation": ["The learned potential PET-OMat, first guess at the structure, which DFT may not use (2 atoms): 12 s on 4 vCPUs (AMD EPYC).", "VASP, LAK single point, 15 runs (spin-polarised, light settings): from 43 s (2 atoms, 192 k-points) to 8.4 min (8 atoms, 392 k-points) on 4 vCPUs, summing to 42 min.", "VASP, LAK single point (8 atoms, 500 k-points, spin-polarised, light settings): 10 min on 16 vCPUs (AMD EPYC).", "The learned potential PET-OMat, finite-difference Hessian to precondition DFT's relaxation, 10 runs: from 9 s (4 atoms) to 14 s (2 atoms) on 4 vCPUs (AMD EPYC), summing to 1.8 min.", "VASP, LAK relaxation, 8 runs (spin-polarised): from 3.5 min (4 atoms, 384 k-points, 3 steps) to 16 min (4 atoms, 350 k-points, 11 steps) on 16 vCPUs, summing to 67 min.", "VASP, LAK relaxation, 2 runs (2 atoms, spin-polarised): 4.6 min (686 k-points, 4 steps) and 7.5 min (720 k-points, 6 steps) on 4 vCPUs (AMD EPYC).", "VASP, LAK single point with band energies (2 atoms, 3,888 k-points, bands at 363 k-points, spin-polarised): 3.7 min on 16 vCPUs (AMD EPYC).", "Together these used 25 vCPU-hours."]}}